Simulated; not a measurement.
{"formula": "Bi2O2(C4O4)", "space_group": "C2/m", "property": "large polarons", "method": {"name": "r²SCAN+rVV10, by Fröhlich's model and Feynman's solution of it, from the band masses, the Born charges and the vibrations at Γ, with the response to a field in r²SCAN", "program": "dft", "known_error": "In our tests on six simple semiconductors and halides, the electrons' coupling lay within 20% of the value that follows from measurements in five (listed by Devreese, arXiv:cond-mat/0004497) and was half of it in CuCl (whose measured phonon we took from memory), and holes, edges of d or f bands and compounds of Pb, Bi or Po weren't tested."}, "notes": ["Spin–orbit coupling is left out. Where an edge is made of the levels of Bi, other than s levels, it can change that carrier's mass severalfold, and the other values change with the mass.", "Masses are in electron masses, at the polar phonons' energy from each band edge, and α is the Fröhlich coupling. The model leaves out short-range forces, which can trap a carrier whatever its α.", "Here k is in the reciprocal vectors of the cell that is given.", "The remaining notes are on the crystal's structure and ground state.", "Without spin–orbit coupling, a wide gap in r²SCAN+rVV10 of an oxide of Bi is typically within about 10% of the measured edge of absorption."], "caution": "Some of these results are doubtful; see the notes after them.", "values": {"electron_frohlich_coupling": 4.76, "electron_polaron_binding_meV": 266, "electron_polaron_mass_m_e": null, "hole_frohlich_coupling": 2.48, "hole_polaron_binding_meV": 135, "hole_polaron_mass_m_e": 1.4, "mean_longitudinal_polar_phonon_meV": 53}, "structure": {"cell": {"a": 9.633, "b": 7.889, "c": 4.295, "beta": 95.43}, "sites": [["Bi", "4i", 0.1463, 0, 0.2928], ["C", "8j", 0.0569, 0.4071, 0.1263], ["O", "4i", 0.0743, 0, 0.766], ["O", "8j", 0.1317, 0.305, 0.2895]], "relaxed_in": "r²SCAN+rVV10", "starting_structure": "a calculated one from the Open Quantum Materials Database"}, "ground_state": {"method": "r²SCAN+rVV10", "program": "dft", "energy_above_hull_meV_per_atom": 274, "magnetic_order": "none"}, "notes_on_the_results": {"notes": ["ε∞ is 4.35 and ε₀ is 14.9, and 1/ε∞ − 1/ε₀, as a mean over directions, is 0.158. The longitudinal polar modes that screen most lie between 22 and 195 meV. One mean stands for them only roughly.", "Electrons, at the zone-boundary point k = (1, 0, 0): the conductivity mass is 2.6, and α uses ⟨√m⟩² = 3.1, over 2 bands. Summed over the polar modes, α is 4.76, and with a mean phonon of 52 meV the length √(ħ/2mω) is 4.9 Å. The polaron is bound by 266 meV, and its mass is 16. With the band's anisotropy, the coupling is taken to add to the polaron's mass as α = 5.81 would in a round band. The bands' mixing, which is left out, would make the polaron heavier. By direction and band, the masses run from about 1.1 to 17 or more, so one mass stands for them only roughly. The polaron's mass counts as no value, since at so strong a coupling it rises steeply with any error in α, and the carrier may trap itself.", "Holes, at a point near k = (0.22, 0, 0.41): the conductivity mass is 0.71, and α uses ⟨√m⟩² = 0.85. Summed over the polar modes, α is 2.48, and with a mean phonon of 52 meV the length √(ħ/2mω) is 9.2 Å. The polaron is bound by 135 meV, and its mass is 1.4. With the band's anisotropy, the coupling is taken to add to the polaron's mass as α = 3.08 would in a round band. By direction and band, the masses run from about 0.45 to 3.9 or more, so one mass stands for them only roughly."]}, "run_times": {"this_property": ["r²SCAN+rVV10 finite-difference Γ-point phonons with their ground state (12 atoms, 120 k-points): 67 s on 16 vCPUs (AMD EPYC).", "r²SCAN DFPT permittivity and Born charges with their ground state (12 atoms, 120 k-points, further k-points of its own for the field's response): 14 s on 16 vCPUs (AMD EPYC).", "r²SCAN+rVV10 single point with band energies, 2 runs (12 atoms, 72 k-points): 8 s (bands at 105 k-points) and 11 s (bands at 197 k-points) on 16 vCPUs (AMD EPYC).", "r²SCAN+rVV10 single point with band energies (12 atoms, 72 k-points, bands at 1 k-point): 7 s on 4 vCPUs (AMD EPYC).", "Together these used 27 vCPU-minutes."]}}